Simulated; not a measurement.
{"series": "Wet etching by HF, with 6 further water molecules: Si–NH₂, with NH₂ or OH on the centre", "what_changes": "the number of OH groups on the centre", "about": "These values are gathered from the members' own records, and the series may have further members that aren't given here. A pair of members is compared in the methods that have both. The methods disagree on it if two put it in opposite orders, each by more than any stated margin, and it's otherwise too close to tell if one is within that margin. Signs are counted likewise. A percentage is null where the mean size is within the margin. Agreement between methods doesn't show that they're right.", "quantities": [{"quantity": "the free-energy barrier at 25 °C, in kJ/mol, as the largest rise from the separate reactants, their complex or an intermediate", "methods_and_checks": ["Each cluster is a free molecule, whose name gives the bond that breaks after a dash, or as atoms 1 and 2 of its SMILES, and one step's rate isn't a film's etch rate. The functionals' values are def2-TZVPD single points by PySCF 2.15.1, in SMD water unless another continuum is named, on B3LYP-D4's structures, which a learned potential proposed, and with B3LYP-D4's vibrations. Any CCSD(T) is Psi4 1.11's DLPNO, with MP2's correction to the basis limit and ωB97M-V's solvation. The separate reactants are the cluster alone, and the etchant with its waters, each at 1 mol/L but for water, which is pure. Every method's barrier is along the path whose top is the lowest found by ωB97M-V, though it may start from a minimum beside that path, and every method's highest free energy is on that same path, which needn't be the lowest by the other methods. These calculations missed their check against measurements. ωB97M-V's barriers are 13 kJ/mol (17%) off on average for molecules in water, and order 49 of 53 clearly different pairs rightly, but its differences are about as far off as the measured ones are large. Against films' etch rates it's 27 kJ/mol (30%) off for Si, Ge and their compounds, and 44 (54%) too low for metals' oxides. It orders only 24 of 35 clear pairs of films rightly, and wrongly makes nitride faster than silica in dilute HF, and Ge slower than Si in H₂O₂."], "members": [{"member": "Si(NH₂)₃–NH₂", "note": "Associative.", "ωB97M-V": 25.0, "PBE0-D3(BJ)": 28.2, "r²SCAN-D4": 25.9, "LC-ωPBE-D3(BJ)": 26.7, "ωB97M-V in C-PCM": 33.2}, {"member": "Si(OH)₃–NH₂", "note": "Associative.", "ωB97M-V": 29.6, "PBE0-D3(BJ)": 36.1, "r²SCAN-D4": 31.2, "LC-ωPBE-D3(BJ)": 33.5, "ωB97M-V in C-PCM": 31.8}], "agreement": {"margin": 4.0, "all methods": {"on_each_member's_sign": {"agree": 2, "disagree": 0}, "on_each_pair's_order": {"agree": 0, "disagree": 0, "too_close_to_tell": 1}}, "PBE0-D3(BJ) against ωB97M-V": {"on_each_member's_sign": {"agree": 2, "disagree": 0}, "on_each_pair's_order": {"agree": 1, "disagree": 0}, "mean_difference": 4.85, "mean_absolute_difference_as_percent_of_the_mean_size": 17.8, "mean_absolute_difference_in_changes_between_members_as_percent_of_their_mean_size": 71.7}, "r²SCAN-D4 against ωB97M-V": {"on_each_member's_sign": {"agree": 2, "disagree": 0}, "on_each_pair's_order": {"agree": 1, "disagree": 0}, "mean_difference": 1.25, "mean_absolute_difference_as_percent_of_the_mean_size": 4.6, "mean_absolute_difference_in_changes_between_members_as_percent_of_their_mean_size": 15.2}, "LC-ωPBE-D3(BJ) against ωB97M-V": {"on_each_member's_sign": {"agree": 2, "disagree": 0}, "on_each_pair's_order": {"agree": 1, "disagree": 0}, "mean_difference": 2.8, "mean_absolute_difference_as_percent_of_the_mean_size": 10.3, "mean_absolute_difference_in_changes_between_members_as_percent_of_their_mean_size": 47.8}, "ωB97M-V in C-PCM against ωB97M-V": {"on_each_member's_sign": {"agree": 2, "disagree": 0}, "on_each_pair's_order": {"agree": 0, "disagree": 0, "too_close_to_tell": 1}, "mean_difference": 5.2, "mean_absolute_difference_as_percent_of_the_mean_size": 19.0, "mean_absolute_difference_in_changes_between_members_as_percent_of_their_mean_size": 130.4}}}, {"quantity": "the path's highest free energy above the separate reactants at 25 °C, in kJ/mol", "methods_and_checks": ["Each cluster is a free molecule, whose name gives the bond that breaks after a dash, or as atoms 1 and 2 of its SMILES, and one step's rate isn't a film's etch rate. The functionals' values are def2-TZVPD single points by PySCF 2.15.1, in SMD water unless another continuum is named, on B3LYP-D4's structures, which a learned potential proposed, and with B3LYP-D4's vibrations. Any CCSD(T) is Psi4 1.11's DLPNO, with MP2's correction to the basis limit and ωB97M-V's solvation. The separate reactants are the cluster alone, and the etchant with its waters, each at 1 mol/L but for water, which is pure. Every method's barrier is along the path whose top is the lowest found by ωB97M-V, though it may start from a minimum beside that path, and every method's highest free energy is on that same path, which needn't be the lowest by the other methods. These calculations missed their check against measurements. ωB97M-V's barriers are 13 kJ/mol (17%) off on average for molecules in water, and order 49 of 53 clearly different pairs rightly, but its differences are about as far off as the measured ones are large. Against films' etch rates it's 27 kJ/mol (30%) off for Si, Ge and their compounds, and 44 (54%) too low for metals' oxides. It orders only 24 of 35 clear pairs of films rightly, and wrongly makes nitride faster than silica in dilute HF, and Ge slower than Si in H₂O₂."], "members": [{"member": "Si(NH₂)₃–NH₂", "ωB97M-V": 12.0, "PBE0-D3(BJ)": 11.4, "r²SCAN-D4": 6.5, "LC-ωPBE-D3(BJ)": 11.8, "ωB97M-V in C-PCM": 31.4}, {"member": "Si(OH)₃–NH₂", "ωB97M-V": 17.9, "PBE0-D3(BJ)": 20.4, "r²SCAN-D4": 9.8, "LC-ωPBE-D3(BJ)": 24.0, "ωB97M-V in C-PCM": 23.2}], "agreement": {"margin": 4.0, "all methods": {"on_each_member's_sign": {"agree": 2, "disagree": 0}, "on_each_pair's_order": {"agree": 0, "disagree": 1}}, "PBE0-D3(BJ) against ωB97M-V": {"on_each_member's_sign": {"agree": 2, "disagree": 0}, "on_each_pair's_order": {"agree": 1, "disagree": 0}, "mean_difference": 0.95, "mean_absolute_difference_as_percent_of_the_mean_size": 10.4, "mean_absolute_difference_in_changes_between_members_as_percent_of_their_mean_size": 52.5}, "r²SCAN-D4 against ωB97M-V": {"on_each_member's_sign": {"agree": 2, "disagree": 0}, "on_each_pair's_order": {"agree": 0, "disagree": 0, "too_close_to_tell": 1}, "mean_difference": -6.8, "mean_absolute_difference_as_percent_of_the_mean_size": 45.5, "mean_absolute_difference_in_changes_between_members_as_percent_of_their_mean_size": 44.1}, "LC-ωPBE-D3(BJ) against ωB97M-V": {"on_each_member's_sign": {"agree": 2, "disagree": 0}, "on_each_pair's_order": {"agree": 1, "disagree": 0}, "mean_difference": 2.95, "mean_absolute_difference_as_percent_of_the_mean_size": 21.1, "mean_absolute_difference_in_changes_between_members_as_percent_of_their_mean_size": 106.8}, "ωB97M-V in C-PCM against ωB97M-V": {"on_each_member's_sign": {"agree": 2, "disagree": 0}, "on_each_pair's_order": {"agree": 0, "disagree": 1}, "mean_difference": 12.3, "mean_absolute_difference_as_percent_of_the_mean_size": 82.6, "mean_absolute_difference_in_changes_between_members_as_percent_of_their_mean_size": 239.0}}}, {"quantity": "the free energy of the whole reaction with the neutral reagent, between separate molecules with no explicit water at 25 °C, in kJ/mol", "methods_and_checks": ["Each cluster is a free molecule, whose name gives the bond that breaks after a dash, or as atoms 1 and 2 of its SMILES, and one step's rate isn't a film's etch rate. The functionals' values are def2-TZVPD single points by PySCF 2.15.1, in SMD water unless another continuum is named, on B3LYP-D4's structures, which a learned potential proposed, and with B3LYP-D4's vibrations. Any CCSD(T) is Psi4 1.11's DLPNO, with MP2's correction to the basis limit and ωB97M-V's solvation. The separate reactants are the cluster alone, and the etchant with its waters, each at 1 mol/L but for water, which is pure.", "Against eight measured equilibria, ωB97M-V's net reactions are 28 kJ/mol (109%) too favourable for the four in which HF replaces a borate's OH, and 6 (47%) off on average for the rest.", "Against the NBS tables (Wagman et al., J. Phys. Chem. Ref. Data 11, Suppl. 2, 1982), ωB97M-V in SMD hydrates a lone HF 14 kJ/mol (43%) too weakly, and a water 4 kJ/mol (16%) too strongly, which by itself makes the side with HF too high."], "members": [{"member": "Si(NH₂)₃–NH₂", "ωB97M-V": -97.4, "PBE0-D3(BJ)": -93.3, "r²SCAN-D4": -100.8, "LC-ωPBE-D3(BJ)": -94.6, "CCSD(T)": -95.3, "ωB97M-V in C-PCM": -98.0}, {"member": "Si(OH)₃–NH₂", "ωB97M-V": -78.5, "PBE0-D3(BJ)": -75.1, "r²SCAN-D4": -83.5, "LC-ωPBE-D3(BJ)": -74.2, "CCSD(T)": -80.0, "ωB97M-V in C-PCM": -81.8}], "agreement": {"margin": 4.0, "all methods": {"on_each_member's_sign": {"agree": 2, "disagree": 0}, "on_each_pair's_order": {"agree": 1, "disagree": 0}}, "PBE0-D3(BJ) against ωB97M-V": {"on_each_member's_sign": {"agree": 2, "disagree": 0}, "on_each_pair's_order": {"agree": 1, "disagree": 0}, "mean_difference": 3.75, "mean_absolute_difference_as_percent_of_the_mean_size": 4.3, "mean_absolute_difference_in_changes_between_members_as_percent_of_their_mean_size": 3.7}, "r²SCAN-D4 against ωB97M-V": {"on_each_member's_sign": {"agree": 2, "disagree": 0}, "on_each_pair's_order": {"agree": 1, "disagree": 0}, "mean_difference": -4.2, "mean_absolute_difference_as_percent_of_the_mean_size": 4.8, "mean_absolute_difference_in_changes_between_members_as_percent_of_their_mean_size": 8.5}, "LC-ωPBE-D3(BJ) against ωB97M-V": {"on_each_member's_sign": {"agree": 2, "disagree": 0}, "on_each_pair's_order": {"agree": 1, "disagree": 0}, "mean_difference": 3.55, "mean_absolute_difference_as_percent_of_the_mean_size": 4.0, "mean_absolute_difference_in_changes_between_members_as_percent_of_their_mean_size": 7.9}, "CCSD(T) against ωB97M-V": {"on_each_member's_sign": {"agree": 2, "disagree": 0}, "on_each_pair's_order": {"agree": 1, "disagree": 0}, "mean_difference": 0.3, "mean_absolute_difference_as_percent_of_the_mean_size": 2.0, "mean_absolute_difference_in_changes_between_members_as_percent_of_their_mean_size": 19.0}, "ωB97M-V in C-PCM against ωB97M-V": {"on_each_member's_sign": {"agree": 2, "disagree": 0}, "on_each_pair's_order": {"agree": 1, "disagree": 0}, "mean_difference": -1.95, "mean_absolute_difference_as_percent_of_the_mean_size": 2.2, "mean_absolute_difference_in_changes_between_members_as_percent_of_their_mean_size": 14.3}}}]}